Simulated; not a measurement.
{"reaction": "HfCl3(NHtBu) → HfCl3(NH2) + Me2C=CH2", "what": "Loss of an alkene from NHtBu in (tert-butylamido)trichlorohafnium, in the gas", "ligands": {"NHtBu": "tert-butylamido", "NH2": "amido"}, "about": "Each species is calculated as one uncharged molecule in vacuum, in its lowest form found, whatever its form in a real solid, liquid or vapour. Molecules are chosen to fill series, and some have never been made.", "series": ["Loss of an alkene from NHtBu in MCl3(NHtBu), in the gas", "Loss of an alkene from X in HfCl3X, in the gas", "Loss of an alkene from NHtBu in Hf(NHtBu)Z3, in the gas"], "method": {"program": "The DFT code, in Gaussian basis sets, with all electrons and scalar relativity (X2C).", "structures": "Shapes, conformers and spins were searched with the learned potential OrbMol-v2. The lowest few of each spin were then relaxed in PBE0-D3(BJ), which also gave the harmonic vibrations. That used x2c-TZVPPall on C and H, and the energies' basis on other atoms.", "energies": "Single points on those structures, each with a search for lower electronic states, in x2c-TZVPPall (quadruple zeta from K on) with added diffuse functions, and with no counterpoise correction. Open shells are unrestricted, and so is a singlet where that lowers it. Each species has the spin that is lowest in ωB97M-V, which is the main method. ωB97M(2) is a double hybrid.", "CCSD(T)": "On restricted Hartree–Fock orbitals, in x2c-TZVPPall, plus MP2's change on going to x2c-QZVPPall with added diffuse functions. Hf to Hg instead have cc-pwCVTZ-PP and cc-pwCVQZ-PP, with core potentials. The valence is correlated, with any shells just under it, and the rest is frozen. It isn't extrapolated to a complete basis.", "thermal_terms": "An ideal gas at 1 bar, of rigid rotors with PBE0-D3(BJ)'s unscaled harmonic vibrations. The entropy of modes under about 100 cm⁻¹ is damped by Grimme's formula. Only one conformer counts, so entropies and free energies of floppy molecules are rough. All the methods share these terms, and the spin–orbit shift.", "charges_and_bond_orders": "Intrinsic charges and spin populations come from the DFT code's own form of intrinsic atomic orbitals, and bond orders are Wiberg–Mayer indices in similar orbitals.", "spin_orbit_coupling": "Its shift is that of self-consistent two-component PBE0, in a triple-zeta basis with spin–orbit core potentials on heavy atoms. A light degenerate radical has its first-order lowering instead, and a free F, Cl or Br atom has its hydride's shift plus that lowering (an atom's from the DFT code's built-in PBE atom)."}, "check_against_measurements": "This kind of step is unchecked, as the check had no such case. On 16 measured enthalpies of reductive elimination (of H2, CH4, SiH4 or a halogen, mostly from groups 13 and 14), ωB97M-V is off by a mean of 11 kJ/mol (3.7%), and passes the marks that were set beforehand.", "check_of_the_search": "Of 139 random reactions that were searched again, with 2.5 times the effort and other random starts, 0 of 263 species and 2 of 32 saddles came out over 4 kJ/mol lower. The largest fall in a barrier was 41 kJ/mol (13%). The reaction enthalpies moved by a mean of 0.1 kJ/mol (0.04%). That leaves out 1 whose repeat hadn't ended.", "products_less_reactants": {"enthalpy_at_298_K_kJ_per_mol": {"ωB97M-V": 74.6, "PBE0-D3(BJ)": 81.6, "r²SCAN-D4": 73.7, "ωB97M(2)": 82.1, "CCSD(T)": 77.7}, "agreement": "The 5 values agree on its sign. They span 8 kJ/mol, or 11% of ωB97M-V's.", "its_parts_kJ_per_mol": {"ωB97M-V electronic energy": 85.7, "spin–orbit shift": 0.0, "PBE0-D3(BJ) zero-point energy": -14.3, "heating to 298 K": 3.1}, "PBE0-D3(BJ)_entropy_at_298_K_J_per_mol_K": 194, "ωB97M-V_Gibbs_energy_at_1_bar_kJ_per_mol": {"298 K": 17, "500 K": -24, "700 K": -66}, "D3(BJ)_dispersion's_part_of_PBE0's_value_kJ_per_mol": 19.4}, "barrier": {"path": "One step, in the reactant's spin, in which a hydrogen moves from the alkyl group's second carbon to the ligand's donor atom, whose bond to that group breaks. No other mechanism was searched, and one may be faster.", "search": "It's the lowest found in 16 tries with the learned potential OrbMol-v2, refined in PBE0-D3(BJ). It was followed downhill to both sides in PBE0-D3(BJ) too.", "check_against_measurements": "This kind of step is unchecked, as the check had no such case. A check on 9 measured activation energies (of β-hydride elimination from alkyls of B, Al and Ga, and of the decay of SiH4, Si2H6 and GeH4) missed its marks, as only 5 gave a saddle in PBE0. With ωB97M-V added for such saddles, 9 of the same cases give one, and ωB97M-V is off by a mean of 10 kJ/mol (6.3%), and most on Si2H6, whose saddle lies under its products. Its changes between like molecules are 83% off, and too few are clear for a verdict.", "from_the_separate_reactants_to_the_saddle_without_tunnelling": {"enthalpy_at_298_K_kJ_per_mol": {"ωB97M-V": 267.0, "PBE0-D3(BJ)": 260.8, "r²SCAN-D4": 242.1, "ωB97M(2)": 269.9, "CCSD(T)": 274.3}, "agreement": "The 5 values agree on its sign. They span 32 kJ/mol, or 12% of ωB97M-V's.", "its_parts_kJ_per_mol": {"ωB97M-V electronic energy": 286.4, "spin–orbit shift": 0.1, "PBE0-D3(BJ) zero-point energy": -21.3, "heating to 298 K": 1.8}, "PBE0-D3(BJ)_entropy_at_298_K_J_per_mol_K": 17, "ωB97M-V_Gibbs_energy_at_1_bar_kJ_per_mol": {"298 K": 262, "500 K": 258, "700 K": 254}, "D3(BJ)_dispersion's_part_of_PBE0's_value_kJ_per_mol": -1.5}, "saddle_in_PBE0-D3(BJ)": {"imaginary_wavenumber_cm⁻¹": 925, "breaking": [{"bond": "C–H", "length_Å": 1.184, "order": 0.63}, {"bond": "N–C", "length_Å": 2.592, "order": 0.17}], "forming": [{"bond": "N–H", "length_Å": 1.747, "order": 0.15}], "moving_hydrogen's_intrinsic_charge_e": 0.29, "centre's_intrinsic_charge_e": 1.19, "atoms_Å": "Hf 0.000 0.000 0.000; Cl -2.058 -1.165 -0.133; Cl 1.721 -1.382 -0.885; Cl 0.454 0.752 2.178; C -1.291 1.752 -4.027; C -0.310 0.701 -3.706; C 1.079 0.986 -3.707; C -0.791 -0.678 -3.544; N -0.111 1.424 -1.224; H -1.517 1.643 -5.097; H -2.221 1.624 -3.477; H -0.888 2.752 -3.880; H 1.386 1.905 -4.197; H 1.010 1.215 -2.548; H 1.750 0.140 -3.819; H -1.733 -0.732 -3.000; H -0.044 -1.325 -3.088; H -0.973 -1.050 -4.564; H -0.310 2.400 -1.388"}}, "rates": {"method": "Transition-state theory for this one path, with no tunnelling or recrossing. It's capped where the step or its reverse would outrun the collisions of hard spheres 5 Å across. It's the forward rate alone, in the high-pressure limit, so a small molecule at a reactor's pressure can be far slower, and a surface far faster. The rates aren't checked against measurements, and an error of 10 kJ/mol changes one 8-fold at 300 °C. The methods share their entropies, whose error can be tenfold too, and isn't in the spread.", "200 °C": {"log10_of_the_rate_per_s": {"ωB97M-V": -15.6, "PBE0-D3(BJ)": -14.9, "r²SCAN-D4": -12.8, "ωB97M(2)": -15.9, "CCSD(T)": -16.4}, "spread_across_methods_in_powers_of_ten": 3.5, "in_ωB97M-V": {"set_by": "the saddle", "ΔH_kJ_per_mol": 268, "log10_of_the_prefactor_of_exp(−ΔH/RT)_per_s": 14.0}}, "300 °C": {"log10_of_the_rate_per_s": {"ωB97M-V": -10.3, "PBE0-D3(BJ)": -9.8, "r²SCAN-D4": -8.1, "ωB97M(2)": -10.6, "CCSD(T)": -11.0}, "spread_across_methods_in_powers_of_ten": 2.9, "in_ωB97M-V": {"set_by": "the saddle", "ΔH_kJ_per_mol": 269, "log10_of_the_prefactor_of_exp(−ΔH/RT)_per_s": 14.1}}, "400 °C": {"log10_of_the_rate_per_s": {"ωB97M-V": -6.6, "PBE0-D3(BJ)": -6.2, "r²SCAN-D4": -4.7, "ωB97M(2)": -6.9, "CCSD(T)": -7.2}, "spread_across_methods_in_powers_of_ten": 2.5, "in_ωB97M-V": {"set_by": "the saddle", "ΔH_kJ_per_mol": 269, "log10_of_the_prefactor_of_exp(−ΔH/RT)_per_s": 14.2}}}, "species": [{"species": "HfCl3(NHtBu)", "name": "(tert-butylamido)trichlorohafnium", "formula": "C4H10Cl3HfN", "spin": "singlet", "starts_relaxed": {"by the learned potential": 24, "by DFT, until clearly higher": 1}, "in_PBE0-D3(BJ)": {"bonds_to_the_centre": [{"ligand": "Cl", "count": 2, "distances_Å": {"Hf–Cl": 2.333}, "bond_order": 0.98, "relaxed_force_constant_N_per_m": 235, "ligand's_intrinsic_charge_e": -0.37}, {"ligand": "Cl", "count": 1, "distances_Å": {"Hf–Cl": 2.32}, "bond_order": 1.06, "relaxed_force_constant_N_per_m": 244, "ligand's_intrinsic_charge_e": -0.33}, {"ligand": "NHtBu", "count": 1, "distances_Å": {"Hf–N": 1.976}, "bond_order": 1.15, "relaxed_force_constant_N_per_m": 366, "ligand's_intrinsic_charge_e": -0.21}], "angles_degrees": {"Cl–Hf–Cl": [110, 112], "Cl–Hf–N": [105, 109, 110]}, "centre's_charge_e": {"intrinsic": 1.27, "Bader": 2.44}, "dipole_moment_D": 3.42, "highest_filled_level_eV": -7.6, "orbital_gap_eV": 6.1, "zero_point_energy_kJ_per_mol": 370.5, "entropy_at_298_K_J_per_mol_K": 492, "strongest_harmonic_infrared_bands_[cm⁻¹,km/mol]": [[371, 98], [384, 67], [555, 60], [1246, 142], [3135, 66]], "atoms_Å": "Hf 0.000 0.000 0.000; Cl -2.176 -0.841 0.029; Cl 1.527 -1.750 -0.221; Cl 0.442 1.282 1.882; C -1.095 2.011 -3.441; C 0.046 1.115 -2.969; C 1.351 1.518 -3.647; C -0.273 -0.340 -3.285; N 0.196 1.251 -1.517; H -1.229 1.931 -4.521; H -2.028 1.727 -2.953; H -0.888 3.057 -3.203; H 1.268 1.426 -4.732; H 1.602 2.557 -3.417; H 2.171 0.884 -3.306; H -1.204 -0.652 -2.804; H 0.535 -1.000 -2.960; H -0.400 -0.477 -4.360; H 0.440 2.207 -1.273"}}, {"species": "HfCl3(NH2)", "name": "amidotrichlorohafnium", "formula": "H2Cl3HfN", "spin": "singlet", "starts_relaxed": {"by the learned potential": 24, "by DFT, until clearly higher": 3}, "in_PBE0-D3(BJ)": {"bonds_to_the_centre": [{"ligand": "Cl", "count": 3, "distances_Å": {"Hf–Cl": 2.32}, "bond_order": 1.04, "relaxed_force_constant_N_per_m": 237, "ligand's_intrinsic_charge_e": -0.34}, {"ligand": "NH2", "count": 1, "distances_Å": {"Hf–N": 1.981}, "bond_order": 1.15, "relaxed_force_constant_N_per_m": 374, "ligand's_intrinsic_charge_e": -0.27}], "angles_degrees": {"Cl–Hf–Cl": [110, 114], "Cl–Hf–N": [107, 109]}, "centre's_charge_e": {"intrinsic": 1.31, "Bader": 2.45}, "dipole_moment_D": 2.62, "highest_filled_level_eV": -8.35, "orbital_gap_eV": 6.73, "zero_point_energy_kJ_per_mol": 72.9, "entropy_at_298_K_J_per_mol_K": 396, "strongest_harmonic_infrared_bands_[cm⁻¹,km/mol]": [[382, 136], [475, 179], [666, 92], [1534, 62], [3564, 83]], "atoms_Å": "Hf 0.000 0.000 0.000; Cl 0.417 -2.214 -0.552; Cl -0.818 1.278 -1.755; Cl 1.936 0.978 0.845; N -1.392 -0.008 1.410; H -1.541 -0.750 2.081; H -2.054 0.735 1.586"}}, {"species": "Me2C=CH2", "name": "isobutene", "formula": "C4H8", "smiles": "C=C(C)C", "spin": "singlet"}], "run_times": ["search over shapes, conformers and spins, with the learned potential OrbMol-v2, 3 runs (7 to 19 atoms): 18 to 106 s each on 4 vCPUs (AMD EPYC, Intel Xeon).", "PBE0-D3(BJ) relaxations and vibrations, in the DFT code (19 atoms): 461 s on 8 vCPUs (AMD EPYC).", "single points in four functionals, with PBE0's charges and bond orders, in the DFT code, 2 runs (19 atoms): 250 to 295 s each on 8 vCPUs (AMD EPYC).", "PBE0-D3(BJ) relaxations and vibrations, in the DFT code, 2 runs (7 to 12 atoms): 16 to 438 s each on 4 vCPUs (AMD EPYC).", "single points in four functionals, with PBE0's charges and bond orders, in the DFT code, 2 runs (7 to 12 atoms): 53 to 83 s each on 4 vCPUs (AMD EPYC).", "PBE0 single points without and with spin–orbit coupling, in the DFT code, 2 runs (19 atoms): 22 to 31 s each on 8 vCPUs (AMD EPYC).", "CCSD(T) in a triple-zeta basis, and MP2 in a quadruple-zeta one, in the DFT code, 2 runs (19 atoms): 718 to 733 s each on 32 vCPUs (AMD EPYC).", "PBE0 single points without and with spin–orbit coupling, in the DFT code, 2 runs (7 to 12 atoms): 4 to 9 s each on 4 vCPUs (AMD EPYC).", "CCSD(T) in a triple-zeta basis, and MP2 in a quadruple-zeta one, in the DFT code (7 atoms): 29 s on 16 vCPUs (AMD EPYC).", "CCSD(T) in a triple-zeta basis, and MP2 in a quadruple-zeta one, in the DFT code (12 atoms): 16 s on 8 vCPUs (AMD EPYC).", "search for the saddle point, with the learned potential OrbMol-v2 (19 atoms): 316 s on 4 vCPUs (AMD EPYC).", "PBE0-D3(BJ) saddle search and vibrations, in the DFT code (19 atoms): 1,455 s on 8 vCPUs (AMD EPYC)."]}